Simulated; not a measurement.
{"formula": "La5Pb3As", "space_group": "P6_3/mcm", "property": "Bader charges", "method": {"name": "r²SCAN, with Bader's analysis of the density", "program": "our DFT code", "known_error": "In our tests on over 100 crystals, our DFT code's and VASP's mean charges of an element differed by 0.01 e in the median, and by about 0.3 e at most, in perchlorates, where our DFT code's match a calculation with all the electrons."}, "notes": ["Sites are numbered by element in the order of the structure's list, and are given only where an element's atoms differ by 0.05 e or more.", "A Bader charge is not an oxidation state: in a salt it's usually smaller, and in an alloy it also counts how the atoms share the space.", "Our own script averages the atoms' charges, and gives any maximum of the density on a bond between two like atoms of a non-metal or metalloid to those atoms.", "Electrons between the atoms, as in an electride, count as an atom's unless the density has a maximum there.", "The values leave out spin–orbit coupling."], "caution": "The crystal's structure or ground state is in some doubt; see the notes after the results.", "values": {"mean_charges_e": {"La": 1.41, "Pb": -1.8, "As": -1.64}, "charges_of_unlike_sites_e": {"La1": 1.3, "La2": 1.48}, "mean_basin_volumes_Å3": {"La": 26.3, "Pb": 46.4, "As": 30.4}}, "structure": {"cell": {"a": 9.68, "c": 7.417}, "sites": [["La", "4d", "1/3", "2/3", 0], ["La", "6g", 0.2415, 0, 0.25], ["Pb", "6g", 0.5988, 0, 0.25], ["As", "2b", 0, 0, 0]], "relaxed_in": "r²SCAN", "starting_structure": "a calculated one from the Materials Project"}, "ground_state": {"method": "r²SCAN", "program": "our DFT code", "energy_above_hull_meV_per_atom": 16, "magnetic_order": "none"}, "notes_on_the_results": {"notes": ["The remaining notes are on the crystal's structure and ground state.", "The ground state's bands, in r²SCAN, touch or overlap only slightly, and that functional can close a real gap.", "Spin–orbit coupling takes the ground state's density of states at the Fermi level from 0.15 to 0.18 per eV per atom."]}, "run_times": {"this_property": ["Our DFT code, r²SCAN single point with Bader charges (18 atoms, 175 k-points): 21 s on 16 vCPUs (AMD EPYC)."]}}